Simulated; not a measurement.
{"formula": "Na4Be2SnSi6O18·2H2O", "space_group": "C2/c", "property": "relaxed structure and formation energy", "method": {"name": "r²SCAN", "program": "dft", "known_error": "On oxides and halides in our tests, it missed measured formation enthalpies by 0.07 eV per atom and volumes by 1% on average. Its competing phases and elements may have used any of our builds. Put on one zero, their energies agreed within 0.13 meV per atom in nine of ten, but about one magnetic run in fifty ended in another state."}, "notes": ["A learned potential took the relaxation's first steps, and DFT finished it. No distortion of lower symmetry was looked for, except any that an order of spins or orbitals brings, so the crystal may be unstable against one.", "The values with spin–orbit coupling rest on a further run, with no atom moved. All the others leave it out.", "The hull is built from a list of measured and predicted phases of these elements, in the same method. Most of those were relaxed by a learned potential and then loosely by DFT, which in a few left the potential's cell as it was.", "A label such as Na1 counts that element's sites, in the structure's order.", "Our list of phases has no other structure of this formula, so none was compared.", "The gap in r²SCAN is typically 20 to 30% too narrow, by our tests."], "values": {"formation_energy_eV_per_atom": -2.491, "energy_above_hull_meV_per_atom": 0, "cohesive_energy_eV_per_atom": 5.45, "band_gap_eV": 5.0, "gap_is_direct": true, "least_direct_gap_eV": 5.0, "density_g_per_cm3": 2.94, "volume_Å3_per_atom": 11.02, "magnetic_order": "none", "formation_energy_with_spin_orbit_eV_per_atom": -2.491, "band_gap_with_spin_orbit_eV": 5.0, "least_direct_gap_with_spin_orbit_eV": 5.0, "dimensions_of_bonding": 3, "is_polar": false, "nearest_neighbours_Å": {"H–O": 0.98, "Be–O": 1.58, "Si–O": 1.59, "Sn–O": 2.04, "Na–O": 2.36}, "neighbours": {"Na1 and Na2": "7 O at 2.36 to 2.78 Å", "Be1 and Be2": "4 O at 1.58 to 1.67 Å [BeO₄ tetrahedron, angles 91 to 119°]", "Sn": "6 O (2 at 2.04 and 4 at 2.06 Å) [SnO₆ octahedron, angles 86 to 94°]", "H1 and H2": "1 O at 0.98 Å, facing 1 O at 1.87 to 1.88 Å (O–H···O 167 to 174°)", "Si1, Si2 and Si3": "4 O at 1.59 to 1.65 Å [SiO₄ tetrahedron, angles 102 to 116°]", "O1": "1 Be at 1.58 Å, 1 Si at 1.59 Å and 2 Na at 2.37 and 2.72 Å", "O2": "1 Be at 1.58 Å, 1 Si at 1.59 Å and 2 Na at 2.38 and 2.64 Å", "O3": "1 Si at 1.60 Å and 2 Be at 1.67 Å", "O4 and O6": "2 Si at 1.62 to 1.65 Å (133 to 157° apart) and 1 Na at 2.44 to 2.53 Å", "O5": "2 Si at 1.63 and 1.64 Å (149° apart) and 2 Na at 2.73 and 2.78 Å", "O7": "2 H at 0.98 Å (104° apart) and 2 Na at 2.36 and 2.44 Å (Na–O–Na 106°)", "O8 and O9": "1 Si at 1.63 Å, 1 Sn at 2.04 to 2.06 Å (Si–O–Sn 131 to 134°) and 1 Na at 2.65 to 2.69 Å", "O10": "1 Si at 1.62 Å, 1 Sn at 2.06 Å (Si–O–Sn 135°) and 2 Na at 2.38 and 2.43 Å"}, "shortest_distances_of_other_pairs_Å": {"Be–Be": 2.34, "Be–Si": 2.74, "Na–Be": 2.92, "Na–Na": 2.95, "Si–Si": 3.02, "Na–Si": 3.1, "Sn–Si": 3.37, "Na–Sn": 3.56}, "lowest_mixture_of_other_formulas": [{"formula": "Na2SnSi4O11·2H2O", "space_group": "Pbcn", "share_of_atoms": 0.54, "formation_energy_eV_per_atom": -2.295}, {"formula": "Na2BeSi2O6", "space_group": "Fdd2", "share_of_atoms": 0.347, "formation_energy_eV_per_atom": -2.802, "structure_is_from": "the Materials Project"}, {"formula": "Be4Si2O7(OH)2", "space_group": "Cmc2_1", "share_of_atoms": 0.077, "formation_energy_eV_per_atom": -2.672, "structure_is_from": "the Materials Project"}, {"formula": "Be(OH)2", "space_group": "P2_12_12_1", "share_of_atoms": 0.022, "formation_energy_eV_per_atom": -1.826, "structure_is_from": "the Materials Project"}, {"formula": "SnO2", "space_group": "P4_2/mnm", "share_of_atoms": 0.013, "formation_energy_eV_per_atom": -1.869, "structure_is_from": "the Materials Project"}], "energy_above_that_mixture_meV_per_atom": -8}, "measured": ["Measured: density 2.9 g/cm³ (sorensenite, single crystal, calculated from X-ray cell).", "Measured: density 2.92 g/cm³ (sorensenite, from X-ray cell)."], "structure": {"cell": {"a": 20.633, "b": 7.417, "c": 12.001, "beta": 117.33}, "sites": [["Na", "8f", 0.0535, 0.2328, 0.2002], ["Na", "8f", 0.243, 0.0592, 0.268], ["Be", "4e", 0, 0.5787, 0.25], ["Be", "4e", 0, 0.8936, 0.25], ["Sn", "4c", 0.25, 0.25, 0], ["H", "8f", 0.1847, 0.1389, 0.4168], ["H", "8f", 0.1881, 0.3447, 0.4015], ["Si", "8f", 0.1021, 0.0574, 0.9994], ["Si", "8f", 0.1041, 0.4645, 0.9939], ["Si", "8f", 0.1173, 0.24, 0.6968], ["O", "8f", 0.0398, 0.454, 0.3693], ["O", "8f", 0.0435, 0.0194, 0.3675], ["O", "8f", 0.0552, 0.2633, 0.7408], ["O", "8f", 0.0837, 0.2637, 0.0271], ["O", "8f", 0.1008, 0.0548, 0.6157], ["O", "8f", 0.1196, 0.4149, 0.6177], ["O", "8f", 0.1816, 0.231, 0.3559], ["O", "8f", 0.1819, 0.4553, 0.9909], ["O", "8f", 0.1858, 0.0528, 0.0203], ["O", "8f", 0.2, 0.2193, 0.8083]], "relaxed_in": "r²SCAN", "before_relaxation": {"source": "a calculated one from the Materials Project", "space_group": "C2/c", "cell": {"a": 20.913, "b": 7.491, "c": 12.144, "beta": 117.38}, "sites": [["Na", "8f", 0.0531, 0.2377, 0.1974], ["Na", "8f", 0.243, 0.0527, 0.2669], ["Be", "4e", 0, 0.5835, 0.25], ["Be", "4e", 0, 0.8969, 0.25], ["Sn", "4c", 0.25, 0.25, 0], ["H", "8f", 0.1847, 0.1407, 0.4132], ["H", "8f", 0.1888, 0.3466, 0.3992], ["Si", "8f", 0.1029, 0.0539, 0.9977], ["Si", "8f", 0.1044, 0.4613, 0.994], ["Si", "8f", 0.1167, 0.243, 0.6955], ["O", "8f", 0.0407, 0.4595, 0.3683], ["O", "8f", 0.0431, 0.0218, 0.3668], ["O", "8f", 0.0543, 0.2594, 0.7386], ["O", "8f", 0.0853, 0.2596, 0.0275], ["O", "8f", 0.103, 0.0591, 0.6144], ["O", "8f", 0.1169, 0.4198, 0.6165], ["O", "8f", 0.1815, 0.2337, 0.3525], ["O", "8f", 0.1832, 0.4568, 0.9948], ["O", "8f", 0.1857, 0.0486, 0.0157], ["O", "8f", 0.1995, 0.2272, 0.807]]}}, "notes_on_the_results": {"notes": ["Through its 7 O, Na1 shares a face with 1 Na, edges with 1 Na, 2 Be and 1 Si, and corners with 6 Si. Through its 7 O, Na2 shares edges with 1 Na, 2 Sn and 4 Si, and corners with 2 Na. Through its 4 O, each Be shares edges with 2 Na and 1 Be, and corners with 4 Si. Through its 6 O, Sn shares edges with 4 Na, and corners with 6 Si. Through its 4 O, Si1 shares edges with 2 Na, and corners with 2 Na, 1 Be, 1 Sn and 2 Si (Si–O–Si 133 to 149°). Through its 4 O, Si2 shares an edge with 1 Na, and corners with 3 Na, 1 Be, 1 Sn and 2 Si (Si–O–Si 133 to 157°). Through its 4 O, Si3 shares edges with 2 Na, and corners with 1 Na, 2 Be, 1 Sn and 2 Si (Si–O–Si 149 to 157°).", "The formation energy is relative to bcc Na, hcp Be, grey Sn, H₂ molecules, diamond Si and O₂ molecules.", "The relaxed crystal is itself among the listed phases, one from the Materials Project, and the Materials Project or the COD lists a sample in its space group.", "No moments survive from a start with parallel spins.", "The band gap is direct, at Γ."]}, "run_times": {"relaxation_and_ground_state": ["The learned potential PET-MAD, first guess at the structure, which DFT may not use (74 atoms): 26 s on 4 vCPUs (Intel Xeon).", "r²SCAN single point, 3 runs (74 atoms): from 10 s (12 k-points) to 22 s (12 k-points, spin-polarised) on 16 vCPUs (AMD EPYC), summing to 50 s.", "r²SCAN relaxation (74 atoms, 12 k-points, 5 steps): 16 s on 16 vCPUs (AMD EPYC).", "r²SCAN single point with band energies, 2 runs (74 atoms, 12 k-points): 11 s (bands at 5 k-points) and 46 s (bands at 50 k-points) on 16 vCPUs (AMD EPYC).", "r²SCAN+SOC single point with band energies (74 atoms, 12 k-points, bands at 10 k-points): 50 s on 16 vCPUs (AMD EPYC).", "Together these used 48 vCPU-minutes."]}}